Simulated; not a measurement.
{"formula": "SrBi6O4(PO4)4", "space_group": "P-1", "property": "relaxed structure and formation energy", "method": {"name": "r²SCAN", "program": "dft", "known_error": "On oxides and halides in our tests, it missed measured formation enthalpies by 0.07 eV per atom and volumes by 1% on average. Its competing phases and elements may have used any of our builds. Put on one zero, their energies agreed within 0.13 meV per atom in nine of ten, but about one magnetic run in fifty ended in another state."}, "notes": ["A learned potential took the relaxation's first steps, and DFT finished it. No distortion of lower symmetry was looked for, except any that an order of spins or orbitals brings, so the crystal may be unstable against one.", "The values with spin–orbit coupling rest on a further run, with no atom moved. All the others leave it out. In our tests on four compounds of Pb, formation energies lay 0.12 eV per atom below measured enthalpies on average without the coupling, and 0.03 below with it.", "The hull is built from a list of measured and predicted phases of these elements, in the same method. Most of those were relaxed by a learned potential and then loosely by DFT, which in a few left the potential's cell as it was.", "Without spin–orbit coupling, which lowers free atoms of Tl, Pb, Bi and Po, the cohesive energy is too high.", "A label such as Bi1 counts that element's sites, in the structure's order.", "Our list of phases has no other structure of this formula, so none was compared.", "With spin–orbit coupling a gap in r²SCAN is usually too narrow, so it needn't be nearer the real one than the gap without."], "values": {"formation_energy_eV_per_atom": -2.103, "energy_above_hull_meV_per_atom": 0, "cohesive_energy_eV_per_atom": 4.87, "band_gap_eV": 4.15, "gap_is_direct": false, "least_direct_gap_eV": 4.21, "density_g_per_cm3": 6.96, "volume_Å3_per_atom": 13.73, "magnetic_order": "none", "formation_energy_with_spin_orbit_eV_per_atom": -2.005, "band_gap_with_spin_orbit_eV": 3.6, "least_direct_gap_with_spin_orbit_eV": 3.68, "dimensions_of_bonding": 3, "is_polar": false, "nearest_neighbours_Å": {"P–O": 1.54, "Bi–O": 2.12, "Sr–O": 2.52}, "neighbours": {"Sr": "10 O (8 at 2.52 to 2.74 and 2 at 3.09 Å)", "Bi1": "6 O (5 at 2.12 to 2.45 and 1 at 2.92 Å) [1 more O at 3.24 Å]", "Bi2": "8 O at 2.18 to 3.12 Å [2 more O at 3.25 to 3.32 Å]", "Bi3": "8 O at 2.26 to 2.77 Å", "P1 and P2": "4 O at 1.54 to 1.55 Å", "O1": "1 P at 1.55 Å and 3 Bi (1 at 2.44, 1 at 2.92 and 1 at 3.03 Å)", "O2, O3 and O7": "1 P at 1.54 Å, 1 Bi at 2.41 to 2.45 Å and 1 Sr at 2.52 to 2.62 Å", "O4, O8 and O10": "1 P at 1.54 to 1.55 Å and 2 Bi (1 at 2.28 to 2.34 and 1 at 2.70 to 2.77 Å)", "O5": "1 P at 1.55 Å, 2 Bi at 2.47 and 2.67 Å and 1 Sr at 3.09 Å", "O6": "3 Bi (1 at 2.12, 1 at 2.26 and 1 at 2.35 Å) and 1 Sr at 2.74 Å", "O9": "4 Bi at 2.18 to 2.57 Å"}, "shortest_distances_of_other_pairs_Å": {"Sr–P": 3.2, "Bi–P": 3.32, "Bi–Bi": 3.53, "Sr–Bi": 3.87}, "lowest_mixture_of_other_formulas": [{"formula": "Bi3O3(PO4)", "space_group": "C2/m", "share_of_atoms": 0.473, "formation_energy_eV_per_atom": -1.736, "structure_is_by_analogy": true}, {"formula": "BiPO4", "space_group": "P2_1/c", "share_of_atoms": 0.387, "formation_energy_eV_per_atom": -2.089, "structure_is_from": "the Materials Project"}, {"formula": "Sr3(PO4)2", "space_group": "R-3m", "share_of_atoms": 0.14, "formation_energy_eV_per_atom": -3.162, "structure_is_from": "the Materials Project"}], "energy_above_that_mixture_meV_per_atom": -31}, "measured": ["Measured at an unlisted temperature: a = 6.964 Å, b = 7.568 Å, c = 9.207 Å, α = 107.20°, β = 93.53° and γ = 112.11° (Acta Crystallographica B, 2003; COD 2103949). The relaxed volume is 1.1% larger. In the measured cell, the relaxed fractional coordinates put every atom within 0.05 Å of its measured place.", "Measured: volume 13.59 Å³/atom (293 K, diffraction)."], "structure": {"cell": {"a": 6.979, "b": 7.625, "c": 9.215, "alpha": 107.25, "beta": 93.22, "gamma": 112.18}, "sites": [["Sr", "1a", 0, 0, 0], ["Bi", "2i", 0.1941, 0.6954, 0.6731], ["Bi", "2i", 0.3322, 0.1262, 0.5102], ["Bi", "2i", 0.4352, 0.7892, 0.0837], ["P", "2i", 0.0475, 0.2684, 0.7581], ["P", "2i", 0.3456, 0.3982, 0.2576], ["O", "2i", 0.0477, 0.7891, 0.4142], ["O", "2i", 0.1228, 0.8269, 0.1556], ["O", "2i", 0.1288, 0.261, 0.2782], ["O", "2i", 0.1493, 0.5005, 0.8333], ["O", "2i", 0.2123, 0.1779, 0.76], ["O", "2i", 0.3226, 0.9057, 0.9011], ["O", "2i", 0.353, 0.3261, 0.0844], ["O", "2i", 0.3737, 0.6196, 0.314], ["O", "2i", 0.4449, 0.9702, 0.6343], ["O", "2i", 0.4805, 0.6218, 0.6457]], "relaxed_in": "r²SCAN", "before_relaxation": {"source": "a measured one from the Crystallography Open Database", "space_group": "P-1", "cell": {"a": 6.964, "b": 7.568, "c": 9.207, "alpha": 107.2, "beta": 93.53, "gamma": 112.11}, "sites": [["Sr", "1a", 0, 0, 0], ["Bi", "2i", 0.1942, 0.6958, 0.6736], ["Bi", "2i", 0.333, 0.1257, 0.5085], ["Bi", "2i", 0.4347, 0.7858, 0.0842], ["P", "2i", 0.0492, 0.2671, 0.7585], ["P", "2i", 0.3448, 0.3995, 0.2576], ["O", "2i", 0.05, 0.79, 0.4141], ["O", "2i", 0.124, 0.833, 0.1575], ["O", "2i", 0.128, 0.258, 0.28], ["O", "2i", 0.15, 0.504, 0.8358], ["O", "2i", 0.216, 0.179, 0.7605], ["O", "2i", 0.32, 0.909, 0.899], ["O", "2i", 0.351, 0.33, 0.0838], ["O", "2i", 0.371, 0.619, 0.3171], ["O", "2i", 0.441, 0.969, 0.6331], ["O", "2i", 0.48, 0.62, 0.6466]]}}, "notes_on_the_results": {"notes": ["Through its 10 O, Sr shares faces with 2 Bi, edges with 4 Bi and 4 P, and corners with 4 Bi. Through its 6 O, Bi1 shares edges with 1 Sr and 5 Bi, and corners with 4 P. Through its 8 O, Bi2 shares a face with 1 Bi, edges with 5 Bi and 2 P, and corners with 2 Sr, 1 Bi and 2 P. Through its 8 O, Bi3 shares faces with 1 Sr and 1 Bi, edges with 1 Sr and 3 Bi, and corners with 1 Bi and 5 P. Through its 4 O, P1 shares edges with 1 Sr and 1 Bi, and corners with 6 Bi. Through its 4 O, P2 shares edges with 1 Sr and 1 Bi, and corners with 5 Bi.", "The formation energy is relative to fcc Sr (ferromagnetic in r²SCAN, unlike the real metal; the moments lower that metal by about 8 meV per Sr atom), rhombohedral Bi, black P (measured enthalpies usually start from red P or else from white P, which lies higher) and O₂ molecules.", "The relaxed crystal is itself among the listed phases, one from the Materials Project, and the Materials Project or the COD lists a sample in its space group.", "No moments survive from a start with parallel spins.", "The band gap is indirect, from a point near k = (0.4, 0.19, −0.23) to Γ. The least direct gap lies at a point near k = (−0.16, 0.09, 0.05). Here k is in the reciprocal axes of the conventional cell.", "Without spin–orbit coupling, a wide gap in r²SCAN of an oxide of Bi is typically within about 10% of the measured edge of absorption."]}, "run_times": {"relaxation_and_ground_state": ["The learned potential PET-MAD, first guess at the structure, which DFT may not use (31 atoms): 13 s on 4 vCPUs (Intel Xeon).", "r²SCAN single point, 2 runs (31 atoms): 13 s (24 k-points, spin-polarised) and 21 s (100 k-points) on 16 vCPUs (AMD EPYC).", "r²SCAN single point (31 atoms, 18 k-points): 15 s on 4 vCPUs (AMD EPYC).", "r²SCAN relaxation (31 atoms, 24 k-points, 7 steps): 16 s on 16 vCPUs (AMD EPYC).", "r²SCAN single point with band energies, 3 runs (31 atoms, 24 k-points): from 14 s (bands at 48 k-points) to 22 s (bands at 107 k-points) on 16 vCPUs (AMD EPYC), summing to 52 s.", "r²SCAN+SOC single point with band energies, 2 runs (31 atoms, 18 k-points): 22 s (bands at 15 k-points) and 32 s (with a search for the band edges over many further k-points) on 16 vCPUs (AMD EPYC).", "Together these used 43 vCPU-minutes."]}}